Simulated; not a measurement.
{"formula": "Na3Mn3CrSe8", "space_group": "R-3m", "property": "orbital make-up of the electronic states", "method": {"name": "r²SCAN, with Löwdin's projections of the states", "program": "our DFT code", "known_error": "In our tests on 61 crystals, our DFT code and VASP agreed within 0.05 eV on a centre and 1 point on a share nine times in ten, but another choice of orbitals often changes a share by 10 to 60% of itself, and typically moves a centre by 0.1 eV, or by 0.3 for an early metal's d and 0.7 for a metal's p."}, "notes": ["Our DFT code projects the states on free atoms' orbitals, made orthogonal by Löwdin's method, and our own script averages over energy, so counts and shares are approximate.", "A shell's centre is the mean energy of the middle 80% of its filled states, over all its element's atoms, and its marks are the means around their 10% and 90% points. Its count includes its share of the bonds, so a formally empty shell has one too.", "Energies are from the Fermi level, and states are counted down to −12 eV, or −17 for Cr 3d and Se 4p. A shell may have gaps between its marks, so its centre is a mean and needn't be a level. Weight in a distant band can pull a mark far out, and the centre too.", "Densities of states are of both spins, and are converged to about 5%, except beside narrow peaks and in dips. Those at the Fermi level are averaged over about 0.1 eV, so beside a steep edge they take in its tail.", "The rest of the states lies in shells that aren't named, such as most elements' outer s, or in no orbital, as between the atoms. Most metals' empty p shells aren't projected on, so their neighbours' counts and shares take in part of that weight.", "These states are calculated without spin–orbit coupling, which would split Se 4p.", "The remaining notes are on the crystal's structure and ground state.", "Without a U, r²SCAN can turn an insulating sulfide or selenide with moments into a metal, as r²SCAN did GaV₄S₈ in our tests, though most such metals had no gap in HSE06 either.", "r²SCAN can give a metal moments that are too large, or that the real one lacks, and can choose the wrong order."], "values": {"filled_shells": {"Mn 3d": {"electrons_per_atom": 5.3, "centre_eV": -3.56, "lower_mark_eV": -4.7, "upper_mark_eV": -1.9}, "Cr 3d": {"electrons_per_atom": 4.7, "centre_eV": -2.19, "lower_mark_eV": -4.8, "upper_mark_eV": -1.0}, "Se 4p": {"electrons_per_atom": 4.8, "centre_eV": -2.89, "lower_mark_eV": -4.8, "upper_mark_eV": -1.0}}, "states_at_the_fermi_level_per_eV_per_atom": 0.32, "mean_states_per_eV_per_atom_in_ranges_from_the_fermi_level": {"−1.5 to 0 eV": 0.41, "−0.3 to 0 eV": 0.34, "0 to 0.3 eV": 0.33, "0 to 1.5 eV": 0.25}, "shares_at_the_fermi_level_percent": {"Se 4p": 66, "Mn 3d": 26, "Cr 3d": 3, "the rest": 6}, "states_at_the_fermi_level_per_eV_per_atom_of_its_element": {"Mn 3d": 0.4, "Cr 3d": 0.13, "Se 4p": 0.39}}, "structure": {"cell": {"a": 7.424, "c": 20.903}, "sites": [["Na", "9d", 0.5, 0, 0.5], ["Mn", "9e", 0.5, 0, 0], ["Cr", "3a", 0, 0, 0], ["Se", "6c", 0, 0, 0.2638], ["Se", "18h", 0.1661, 0.8339, 0.0664]], "relaxed_in": "r²SCAN", "starting_structure": "a calculated one from the Alexandria database"}, "ground_state": {"method": "r²SCAN", "program": "our DFT code", "energy_above_hull_meV_per_atom": 9, "magnetic_order": "ferromagnetic"}, "notes_on_the_results": {"notes": ["Within 1.5 eV of the Fermi level the density of states, per eV and atom and averaged over about 0.1 eV, is highest (0.83) at the lower end of that range. Within 1.5 eV of the Fermi level it is lowest (0.025) at +1.00 eV."]}, "run_times": {"this_property": ["Our DFT code, r²SCAN single point with density of states (15 atoms, 6×6×6 k-mesh, 11×11×11 k-mesh for the density of states, spin-polarised): 1.8 min on 16 vCPUs (Intel Xeon)."]}}